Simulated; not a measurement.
{"material": "A free film of polar orthorhombic (Pca2₁) ZrO2 with (110) faces, 8 layers of cations thick, at its crystal's own lattice, with 1 × (HF taken up) on each face of the cell", "series": ["A free film of polar orthorhombic (Pca2₁) ZrO2 with (110) faces, 8 layers of cations thick, at its crystal's own lattice, with both faces ended alike. What changes is the ending.", "A free film of a compound in the phase polar orthorhombic (Pca2₁) with (110) faces, 8 layers of cations thick, at its crystal's own lattice, with 1 × (HF taken up) on each face of the cell. What changes is the compound.", "A free film of ZrO2 with faces that come from the fluorite cube's {110}, 8 layers of cations thick, at its crystal's own lattice, with 1 × (HF taken up) on each face of the cell. What changes is the phase and its face.", "A free film of polar orthorhombic (Pca2₁) ZrO2 with (110) faces, 8 layers of cations thick, at its crystal's own lattice, with n × (HF taken up) on each face of the cell. What changes is the number n."], "method": "Plane-wave PAW DFT in VASP 6.6.1, with static nuclei and a 600 eV cutoff, on a neutral periodic film of Zr16O32F2H2 with 14 Å of vacuum and a dipole correction. It was cut from the crystal's r²SCAN+rVV10 structure (indexed on a cell of 5.273, 5.062 and 5.085 Å at 90.0°, 90.0° and 90.0°), with a face of 5.085 × 7.310 Å at 90.0°. Energies are on a 2×1 k-mesh that is shifted off Γ. Levels are on a 2×2 one with Γ, which can miss a band's edge, and so are HSE06's energies, as differences from r²SCAN+rVV10's. One-shot HSE06 is HSE06's energy and levels on r²SCAN+rVV10's orbitals, without self-consistency. There is no vibrational energy, substrate or electrode. The learned potential PET-MAD, with an electrostatic term of ours, relaxed 423 arrangements of a face on 1 cut of the crystal, with the inside held, and then 38 whole films. With its steps, r²SCAN+rVV10 relaxed 2 structures, and this is the lowest that keeps the phase. The others ended +0.21 eV from it. No larger cell was searched, and no other phase unless the film fell into it. Every atom was free, with no symmetry. The other functionals' values are single points on that structure and on its crystal's. By our own marks, a film keeps its phase if at most a twentieth of its middle layers' bonds break, as few are new, and as vectors they lie within 0.35 Å of the crystal's on average. A bond that moves by over 1.2 Å counts as broken.", "known_errors": ["We have no measured energy for this sort of ending.", "The crystals' ionisation energies in HSE06, one-shot or self-consistent, against 9 from photoemission on oxides and GaN: 7% off on average (our mark is 10%), and 3 are too large in size; the changes between them are 71% off (mark 50%), and 24 of 27 go the right way. This missed our marks.", "A search with twice the effort, from another seed, found a lower form, by over 0.02 J/m², in 3 of 34 films with an ending or moved ions that keep their phase. The largest gain was 0.09 J/m², or 8% of their mean surface energy.", "The records give the forms so found, but a film with no such start may have missed as much.", "With hydrogen on the faces, the levels depend on which of several nearly tied arrangements is lowest. In 33 of our first 94 watered films with several forms, those within 0.1 eV of each other differed by over 0.5 eV in the vacuum's step, and by up to 1.9 eV, or 30% of an ionisation energy.", "In PBEsol, Quantum ESPRESSO's energies for each area differ from VASP's by 1.1% on average, in 82 of our bare films.", "On average over the 319 of our bare ZrO2 films that had both, one-shot HSE06 differs from self-consistent HSE06 by 0.2% in the energy for each area, +0.05 eV (+0.6%) in the ionisation energy and +0.12 eV (+2.4%) in the gap."], "thickness_at_the_crystal's_density_nm": 1.46, "r²SCAN+rVV10_phase": "Of the 78 bonds that its middle has as cut, it has broken 0, and it has made 0 new. As vectors they lie 0.07 Å from the crystal's. The coordination there is 6.7. So it keeps its phase.", "energies": {"about": "The film's energy over that of its crystal and the gases, for the area of its two faces, so it's their mean. The cell takes up 2 HF, as free molecules at 0 K.", "surface_energy_J_per_m2": {"r²SCAN+rVV10": 0.671, "r²SCAN": 0.475, "PBEsol": 0.439, "LDA": 0.523, "one-shot HSE06": 0.4, "HSE06": 0.397, "spread_as_percent_of_the_main_value": 41}, "the_compound's_usual_phase": "monoclinic (P2₁/c)", "the_film's_energy_over_that_phase's_crystal_and_the_gases_meV_per_cation": {"r²SCAN+rVV10": 229.2, "r²SCAN": 187.8, "PBEsol": 179.6, "LDA": 191.8, "one-shot HSE06": 178.4, "HSE06": 177.9}, "its_own_crystal's_part_of_that_meV_per_cation": {"r²SCAN+rVV10": 34.8, "r²SCAN": 50.0, "PBEsol": 52.3, "LDA": 40.1, "one-shot HSE06": 62.4, "HSE06": 62.7}, "coverage": "2.69 × (HF taken up) per nm²", "energy_of_the_change_from_the_bare_film_eV": {"for": "each (HF taken up)", "r²SCAN+rVV10": -2.818, "r²SCAN": -2.734, "PBEsol": -2.523, "LDA": -2.782, "one-shot HSE06": -2.625, "HSE06": -2.627, "methods_agree_on_the_sign": "yes"}}, "r²SCAN+rVV10_stress": {"about": "The film's stress beyond its crystal's, as the mean of its two faces. It's positive where a face would shrink, and x is along the cell's first axis.", "surface_stress_N_per_m": {"xx": -1.59, "yy": 0.79, "xy": -0.01}}, "r²SCAN+rVV10_polarisation": {"cations'_mean_shift_against_the_anions_along_x_y_and_the_normal_A": {"in_the_crystal": [-0.289, 0.0, 0.0], "in_the_film's_middle": [-0.27, 0.0, 0.0]}, "about_that_shift": "The film's is the crystal's, plus the mean change in each middle cation's offset from the centre of the 8 anions that are its nearest in the unstrained crystal.", "that_shift_in_the_middle_along_the_crystal's_as_percent_of_it": 94}, "levels_eV": {"the_top's_vacuum_over_the_bottom's": {"r²SCAN+rVV10": 0.0, "r²SCAN": 0.0, "PBEsol": 0.0, "LDA": 0.0, "HSE06": -0.01}, "about_the_edges": "Against the vacuum beside each face. The film's own edges are its last filled and first empty levels, wherever in the film they lie. The crystal's edges are those of the bulk, placed by the mean potential at the middle layers' cations, so they leave out surface states and confinement.", "the_film's_own_edges": {"r²SCAN+rVV10": {"top": {"ionisation_energy": 7.45, "electron_affinity": 3.09}, "bottom": {"ionisation_energy": 7.46, "electron_affinity": 3.1}, "gap": 4.37}, "one-shot HSE06": {"top": {"ionisation_energy": 8.21, "electron_affinity": 2.61}, "bottom": {"ionisation_energy": 8.22, "electron_affinity": 2.62}, "gap": 5.6}, "HSE06": {"top": {"ionisation_energy": 8.22, "electron_affinity": 2.71}, "bottom": {"ionisation_energy": 8.23, "electron_affinity": 2.73}, "gap": 5.5}}, "the_crystal's_edges": {"r²SCAN+rVV10": {"top": {"ionisation_energy": 7.52, "electron_affinity": 3.14}, "bottom": {"ionisation_energy": 7.53, "electron_affinity": 3.15}, "gap": 4.38}, "one-shot HSE06": {"top": {"ionisation_energy": 8.27, "electron_affinity": 2.66}, "bottom": {"ionisation_energy": 8.28, "electron_affinity": 2.67}, "gap": 5.61}, "HSE06": {"top": {"ionisation_energy": 8.28, "electron_affinity": 2.78}, "bottom": {"ionisation_energy": 8.29, "electron_affinity": 2.79}, "gap": 5.5}}, "change_in_the_crystal's_ionisation_energy_from_the_bare_film_as_the_faces'_mean": {"r²SCAN+rVV10": 1.42, "one-shot HSE06": 1.42, "HSE06": 1.51, "methods_agree_on_the_sign": "yes"}}, "r²SCAN+rVV10_structure": {"about": "Coordinations are Hoppe's effective ones, with their weighted bond lengths. An anion's charge is Bader's, with its hydrogens'. A face's anions are those down to 1.2 Å under its outer layer of cations.", "space_group_within_0.05_A": "P2_1", "its_cut_leaves_two_like_faces": true, "the_crystal": {"coordination": 6.8, "bond_A": 2.148, "bader_charge_e": 2.68, "anions": ["4 O on 3 cations at 2.12 Å, -1.33 e", "4 O on 4 cations at 2.19 Å, -1.35 e"]}, "layers_of_cations_from_the_top": {"coordination": [5.9, 6.5, 6.8, 6.7, 6.7, 6.7, 6.5, 5.9], "bond_A": [2.095, 2.139, 2.143, 2.145, 2.146, 2.143, 2.14, 2.095], "bader_charge_e": [2.67, 2.68, 2.68, 2.68, 2.68, 2.68, 2.68, 2.67]}, "spacings_between_them_A": [1.478, 2.118, 1.572, 2.072, 1.572, 2.119, 1.476], "their_changes_from_the_crystal's_percent": [-7.7, 3.3, -1.8, 1.0, -1.8, 3.3, -7.8], "each_face's_anions_and_any_foreign_ones_inside": {"top": ["1 F on 1 cation at 1.96 Å, -0.74 e", "4 O on 3 cations at 2.11 Å, -1.31 e", "1 OH on 2 cations at 2.21 Å, -0.70 e"], "bottom": ["1 F on 1 cation at 1.96 Å, -0.74 e", "4 O on 3 cations at 2.11 Å, -1.31 e", "1 OH on 2 cations at 2.21 Å, -0.70 e"]}, "cell_A": [[5.085, 0.0, 0.0], [0.0, 7.31, 0.0], [0.0, 0.0, 30.2]], "fractional_positions": {"F": "0.8471 0.8364 0.7679; 0.3455 0.4070 0.2321", "H": "0.0943 0.0498 0.7438; 0.5925 0.1945 0.2563", "O": "0.0920 0.1392 0.7202; 0.5060 0.5119 0.7172; 0.9866 0.5063 0.7083; 0.5858 0.0124 0.6965; 0.0913 0.8058 0.6748; 0.4964 0.3013 0.6462; 0.9952 0.2683 0.6455; 0.5816 0.6987 0.6450; 0.4988 0.0072 0.5978; 0.0954 0.6014 0.5973; 0.9994 0.9823 0.5923; 0.6038 0.4861 0.5683; 0.1068 0.2796 0.5525; 0.4970 0.7808 0.5282; 0.6071 0.1582 0.5244; 0.9970 0.7595 0.5231; 0.4971 0.4844 0.4769; 0.1070 0.0857 0.4757; 0.9969 0.4632 0.4718; 0.6069 0.9644 0.4474; 0.1035 0.7579 0.4316; 0.4992 0.2616 0.4076; 0.5953 0.6424 0.4027; 0.9984 0.2367 0.4022; 0.0810 0.5450 0.3550; 0.4948 0.9755 0.3545; 0.9959 0.9426 0.3538; 0.5909 0.4381 0.3251; 0.0848 0.2314 0.3034; 0.4858 0.7375 0.2917; 0.0052 0.7321 0.2828; 0.5910 0.1048 0.2798", "Zr": "0.7484 0.7408 0.7097; 0.7412 0.2847 0.7012; 0.2489 0.5313 0.6585; 0.2559 0.0402 0.6545; 0.7485 0.2382 0.5878; 0.7461 0.7553 0.5849; 0.2462 0.0093 0.5362; 0.2452 0.5273 0.5324; 0.7451 0.7165 0.4676; 0.7460 0.2346 0.4638; 0.2460 0.4887 0.4151; 0.2482 0.0059 0.4122; 0.7553 0.2035 0.3455; 0.7482 0.7126 0.3414; 0.2406 0.9593 0.2988; 0.2476 0.5029 0.2903"}}, "run_times": ["a crystal's r²SCAN+rVV10 relaxation in VASP, with steps from PET-MAD, 2 runs (12 atoms): 274 to 1,361 s each on 16 vCPUs (AMD EPYC).", "a search of the faces with the learned potential PET-MAD, 5 runs (48 to 52 atoms): 100 to 221 s each on 16 vCPUs (AMD EPYC, Intel Xeon).", "a film's r²SCAN+rVV10 relaxation in VASP, with steps from PET-MAD, 3 runs (48 to 52 atoms): 347 to 820 s each on 16 vCPUs (AMD EPYC, Intel Xeon).", "relaxations with the learned potential PET-MAD, 4 runs (48 to 52 atoms): 31 to 105 s each on 8 vCPUs (AMD EPYC, Intel Xeon).", "a film's single points in VASP, in r²SCAN+rVV10, r²SCAN, PBEsol and the LDA, with Bader's charges by critic2, 2 runs (48 to 52 atoms): 655 to 791 s each on 16 vCPUs (AMD EPYC, Intel Xeon).", "a film's one-shot HSE06 single point in VASP, after one in r²SCAN+rVV10, 2 runs (48 to 52 atoms): 756 to 1,216 s each on 16 vCPUs (AMD EPYC).", "a film's HSE06 single point in VASP, after one in r²SCAN+rVV10, 2 runs (48 to 52 atoms): 3,651 to 6,056 s each on 32 vCPUs (AMD EPYC).", "a crystal's single points in VASP, in r²SCAN+rVV10, r²SCAN, PBEsol and the LDA, with Bader's charges by critic2 (12 atoms): 159 s on 8 vCPUs (AMD EPYC).", "a crystal's one-shot HSE06 single point in VASP, after one in r²SCAN+rVV10, 3 runs (12 atoms): 171 to 278 s each on 8 vCPUs (AMD EPYC).", "a crystal's HSE06 single point in VASP, after one in r²SCAN+rVV10, 3 runs (12 atoms): 888 to 1,197 s each on 32 vCPUs (AMD EPYC).", "a crystal's single points in VASP, in r²SCAN+rVV10, r²SCAN, PBEsol and the LDA, with Bader's charges by critic2, 2 runs (12 atoms): 179 to 240 s each on 16 vCPUs (AMD EPYC).", "a molecule's r²SCAN+rVV10 relaxation in VASP, and its single points in the other functionals (2 atoms): 496 s on 16 vCPUs (AMD EPYC)."]}